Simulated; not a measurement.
{"material": "amorphous Al₆₃Hf₁₅Zr₁₅Y₇ oxynitride with 40% N", "nominal_atomic_percent": {"Al": 26.53, "Hf": 6.32, "N": 23.16, "O": 34.74, "Y": 2.95, "Zr": 6.32}, "how_its_cells_were_made": "The learned potential PET-MAD-S 1.6 cooled 6 melts of about 97 atoms (starting temperature 3300 to 3800 K) at 72 to 84 K/ps, with its pressure corrected to DFT's, to 45% of their starting temperature, and then to 300 K in a few ps. VASP, in r²SCAN+rVV10 without spin, then relaxed each glass's atoms and volume at 0 K. Springs kept the hot anions from pairing. So fast a quench leaves more disorder than a real glass has, and the composition may really crystallise or unmix.", "cell": "Number 3 of 6. One cell's values scatter about the glass's.", "atoms_in_the_cell": {"Al": 27, "Hf": 6, "N": 24, "O": 35, "Y": 3, "Zr": 7}, "structure": {"method": "A learned potential's quench, last relaxed in r²SCAN+rVV10 by our DFT code.", "cubic_cell_side_angstrom": 10.663, "positions_angstrom": {"Al": [[2.66, 0.55, 4.7], [0.48, 8.7, 9.39], [10.09, 9.04, 1.54], [6.24, 7.84, 6.49], [6.31, 4.87, 6.05], [5.99, 0.61, 10.26], [8.17, 9.3, 9.63], [7.47, 1.58, 8.18], [10.16, 1.5, 5.0], [4.55, 6.09, 7.38], [3.96, 0.32, 1.99], [6.74, 6.71, 9.49], [7.28, 2.1, 5.37], [0.32, 4.07, 0.79], [9.53, 6.6, 10.44], [9.84, 10.31, 7.24], [6.06, 8.84, 1.48], [0.15, 9.06, 4.59], [1.71, 6.94, 0.64], [7.2, 6.5, 2.08], [5.3, 3.8, 9.13], [0.5, 5.49, 5.6], [1.96, 1.56, 7.75], [4.86, 5.66, 0.56], [5.03, 6.59, 3.71], [9.09, 3.93, 7.24], [2.69, 8.46, 2.7]], "Hf": [[4.83, 0.06, 6.98], [10.29, 6.64, 3.02], [8.78, 3.89, 3.86], [9.76, 1.1, 9.8], [9.26, 7.04, 7.28], [2.14, 4.86, 3.29]], "N": [[6.55, 4.94, 9.95], [9.86, 10.41, 5.43], [9.87, 9.66, 10.41], [9.0, 2.77, 5.77], [0.55, 6.91, 9.85], [10.18, 2.32, 0.79], [5.31, 6.44, 5.59], [3.22, 6.86, 3.46], [6.63, 3.7, 4.67], [1.1, 8.25, 1.85], [8.77, 2.83, 8.68], [3.21, 1.26, 6.32], [0.04, 4.73, 4.01], [2.93, 6.74, 7.78], [8.34, 10.63, 8.3], [10.38, 5.28, 7.21], [8.4, 7.4, 9.17], [0.41, 7.29, 5.11], [7.8, 1.24, 0.07], [5.64, 7.34, 8.19], [5.57, 5.33, 2.35], [4.14, 4.08, 10.55], [4.91, 4.26, 7.31], [0.98, 5.59, 1.71]], "O": [[3.78, 3.66, 3.98], [4.99, 1.29, 0.97], [4.25, 9.23, 1.91], [0.37, 0.81, 8.02], [3.52, 9.2, 6.95], [8.37, 5.76, 3.17], [7.96, 7.84, 6.04], [2.1, 9.26, 9.54], [7.81, 5.18, 6.91], [2.36, 0.69, 1.36], [7.56, 3.18, 2.11], [4.97, 10.39, 8.89], [5.93, 9.46, 5.83], [6.58, 9.52, 10.51], [1.2, 1.54, 4.39], [1.85, 3.28, 7.29], [6.42, 1.49, 6.73], [9.66, 2.15, 3.37], [9.56, 8.57, 3.39], [9.41, 4.87, 0.19], [6.07, 2.19, 9.21], [3.48, 6.87, 0.14], [2.02, 9.52, 4.26], [1.89, 3.23, 1.99], [2.95, 1.55, 9.15], [7.31, 1.02, 4.03], [4.0, 0.83, 3.63], [6.33, 7.76, 3.09], [10.04, 10.66, 2.27], [10.45, 8.69, 7.7], [6.24, 7.15, 0.61], [2.25, 5.11, 5.46], [7.27, 9.94, 2.22], [8.99, 7.34, 1.31], [1.34, 3.7, 10.08]], "Y": [[7.67, 9.48, 4.36], [2.66, 7.57, 5.67], [1.53, 5.22, 8.58]], "Zr": [[3.4, 3.41, 6.05], [2.91, 2.55, 0.12], [0.75, 1.5, 2.27], [8.26, 1.08, 2.06], [5.57, 3.4, 2.94], [3.7, 8.39, 8.9], [7.93, 3.47, 10.52]]}}, "density": {"method": "The volume that VASP's r²SCAN+rVV10 gave after the learned potential's quench.", "known_error": "It was 4% from the measured density (root mean square) in 45 oxide glasses and dense films.", "g_per_cm3": 4.93}, "thermal_conductivity": {"method": "Calculated by the harmonic theory of Allen and Feldman, in r²SCAN+rVV10 without spin, by our plane-wave PAW DFT code. That relaxed the cell's atoms again at its volume, to 0.003 eV/Å, and found its force constants by perturbation theory, at 500 eV and Γ. They were interpolated to 4×4×4 wavevectors, with the long-ranged forces of the Born charges. A mode's diffusivity sums its couplings to the others by the heat flux, and we gave that sum's delta function a Gaussian's standard deviation of 1.4 meV, which is four spacings of the lower half of the modes. The modes have Bose–Einstein statistics, and the structure is frozen at every temperature. Anharmonicity, the long free paths of sound waves, any electrons' heat and a film's interfaces are left out.", "known_error": "It usually reads low, and it failed its check on films. For about 55 bulk oxide glasses at room temperature, it gave a median 0.8 of the measured value, and 0.65 to 1.1 for eight in ten. About a quarter of those were measured as diffusivities, which we multiplied by our own heat capacities. For 19 oxide and nitride films the median was 0.8 too, but that range was 0.5 to 1.6, and it predicted the changes between one laboratory's films no better than assuming none. In–Zn and In–Ga–Zn oxides read 0.45 to 0.75, and no oxide of Hf or Zr could be checked. Other temperatures are nearly unchecked, and the cold values can be much lower still, as Si₃N₄'s was at 100 K.", "cautions": ["Some of these results are doubtful; see the notes after them."], "at_300_k_w_per_m_k": 0.947, "along_x_y_and_z_at_300_k_w_per_m_k": [0.963, 0.939, 0.94], "by_temperature_w_per_m_k": {"100 K": 0.401, "150 K": 0.596, "200 K": 0.747, "250 K": 0.862, "300 K": 0.947, "400 K": 1.06, "500 K": 1.12, "600 K": 1.16}, "notes_on_the_results": {"cautions": ["In this cell, some interpolated modes away from Γ are imaginary, and are left out.", "In this cell, halving or doubling the Gaussian changes the value at 100 K by 13%."]}}, "dielectric_response": {"method": "Perturbation theory in r²SCAN+rVV10 by our DFT code, on a shifted 2×2×2 mesh, with the ions' part from the harmonic modes at Γ. One soft mode can dominate that part in a cell.", "known_error": "These weren't themselves checked against measurements. In 356 oxide cells both constants were a median 2% above those of a method in VASP, whose static constant erred by about 25% against measured oxides. That one was 1.6 to 1.8 times too high for five of nine films with much La or Zr, and only 0.4 to 0.6 of the four highest measured constants, those of Nb₂O₅, SrTa₂O₆, LaLuO₃ and a bismuth borate.", "electronic_dielectric_constant": 4.34, "static_dielectric_constant": 16.1, "mean_born_charges_e": {"Al": 2.75, "Hf": 4.46, "N": -2.66, "O": -2.3, "Y": 3.74, "Zr": 4.58}}, "run_times": ["r²SCAN+rVV10 relaxation, perturbation theory with a field and Allen–Feldman sums in our DFT code (102 atoms): 558 s on 16 vCPUs (AMD EPYC)."]}